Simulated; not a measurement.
{"formula": "SrCa5S6", "space_group": "C2/m", "property": "spin–orbit splittings at the band edges", "method": {"name": "r²SCAN with spin–orbit coupling", "program": "dft", "known_error": "In our tests on 11 semiconductors with no atom heavier than tellurium, r²SCAN's split-off energies were typically 5% under the measured ones (in Carrier and Wei, arXiv:cond-mat/0403409), while its gaps are usually too narrow, and its spin splittings have had only one test against measurement (Sakano et al., arXiv:1205.3005)."}, "notes": ["The bands, and so the gap, were made self-consistent with spin–orbit coupling, with no atom moved.", "The crystal has an inversion, which with time reversal keeps every level twofold, so no band's spins are split.", "Coordinates of k are in the reciprocal axes of the conventional cell.", "The remaining notes are on the crystal's structure and ground state.", "The gap in r²SCAN is typically 20 to 30% too narrow, by our tests."], "values": {"r²SCAN_gap_without_the_coupling_eV": 2.82, "r²SCAN_gap_with_the_coupling_eV": 2.79, "valence_top_at": "Γ", "conduction_bottom_at": "zone-boundary point k = (0, 1, 0)", "valence_split_off_energy_eV": 0.093, "valence_spin_splitting_meV": 0, "valence_spin_splitting_coefficient_α_eV_Å": 0, "conduction_spin_splitting_meV": 0, "conduction_spin_splitting_coefficient_α_eV_Å": 0}, "structure": {"cell": {"a": 7.053, "b": 12.215, "c": 7.05, "beta": 109.49}, "sites": [["Sr", "2a", 0, 0, 0], ["Ca", "2d", 0, 0.5, 0.5], ["Ca", "4g", 0, 0.3331, 0], ["Ca", "4h", 0, 0.1664, 0.5], ["S", "4i", 0.2561, 0, 0.7447], ["S", "8j", 0.2446, 0.3294, 0.746]], "relaxed_in": "r²SCAN", "starting_structure": "a calculated one from the Alexandria database"}, "ground_state": {"method": "r²SCAN", "program": "dft", "energy_above_hull_meV_per_atom": 10, "magnetic_order": "none"}, "notes_on_the_results": {"notes": ["Without the coupling, the valence edge at Γ has three levels within 1.7 meV. With it, the second pair of levels there lies 1.1 meV lower than the first, and the third 93 meV lower. That fits one threefold level which the crystal field has split, with a split-off energy of 93 meV, though the levels' orbitals weren't examined.", "Without the coupling, the conduction edge isn't a threefold level that lies clear of the other bands, so it gets no split-off energy."]}, "run_times": {"this_property": ["r²SCAN+SOC single point with band energies (12 atoms, 36 k-points, with a search for the band edges over many further k-points): 14 s on 16 vCPUs (AMD EPYC)."]}}